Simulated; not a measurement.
{"formula": "Tl3VF6", "space_group": "R-3m", "property": "electric field gradients and quadrupole couplings", "method": {"name": "r²SCAN+U (U = 1 eV on V)", "program": "dft", "known_error": "In our tests on 74 crystals, none a known magnet or with a U, 83 quadrupole couplings lay typically 10% from the measured ones, but small ones can be far off, and in four salts with nearly degenerate d orbitals Fe's Mössbauer splittings were mostly 1.6 to 3 times too large."}, "notes": ["The gradients are for atoms at rest. Vzz is the tensor's principal value of largest size. A coupling is the size of eQVzz/h, for the isotope's tabulated quadrupole moment Q (Stone, IAEA, INDC(NDS)-0833, 2021). A site's number counts its element's sites in the structure's order.", "Spin–orbit coupling is left out, which can move the gradients at and beside Tl. In our tests it moved some heavy elements' by next to nothing, and Bi's in Bi₂Se₃ by over half.", "We haven't compared a gradient at Tl1 and Tl2 with measurement, so the known error doesn't cover it.", "The gradients are those of the magnetic state, whose order, uneven filling of the orbitals or slight distortion can give a site a gradient or an asymmetry that the structure's symmetry forbids. Where it makes a site's atoms differ, the largest is given. An NQR line leaves out the hyperfine field of that order, which would split it.", "The remaining notes are on the crystal's structure and ground state.", "In our tests on five chlorides and bromides, the gap in r²SCAN with a U was up to 1.5 eV too narrow. We have tested no fluoride, whose gap may be several eV too narrow.", "r²SCAN+U can choose the wrong magnetic order, or give one to a crystal that really has none.", "With a U, an order of the d orbitals can distort a crystal far more than it really does."], "caution": "The crystal's structure or ground state is in some doubt; see the notes after the results.", "values": {"sites": {"Tl1": {"Vzz_1e21_V_per_m2": -10.8, "asymmetry": 0.0}, "Tl2": {"Vzz_1e21_V_per_m2": -0.5, "asymmetry": 0.0}, "V": {"Vzz_1e21_V_per_m2": 9.06, "asymmetry": 0.0, "Vzz_axis": "along c", "isotope": "51V", "quadrupole_coupling_size_MHz": 11.4, "highest_NQR_line_MHz": 2.44}, "F": {"Vzz_1e21_V_per_m2": 5.0, "asymmetry": 0.44}}}, "structure": {"cell": {"a": 6.021, "c": 18.476}, "sites": [["Tl", "3a", 0, 0, 0], ["Tl", "6c", 0, 0, 0.2198], ["V", "3b", 0, 0, 0.5], ["F", "18h", 0.1562, 0.8438, 0.5578]], "relaxed_in": "r²SCAN+U (U = 1 eV on V)", "starting_structure": "a calculated one from the Materials Cloud three-dimensional crystals database, as copied in the data set Massive Atomic Diversity"}, "ground_state": {"method": "r²SCAN+U", "program": "dft", "energy_above_hull_meV_per_atom": 3, "magnetic_order": "ferromagnetic", "kind_of_order_is_decided_in_this_method": false}, "notes_on_the_results": {"notes": ["By Löwdin's projections, V's d orbitals hold 3.09 electrons, and dxy + dx²−y² − (dxz + dyz)/2 − dz² is +0.52, with z along the axis of Vzz. These counts move charge from anions to cations, so they compare only between sites with like neighbours, and to about 0.03 electron. A positive imbalance makes Vzz more positive, but uneven p orbitals, which aren't counted, often outweigh it.", "The remaining notes are on the crystal's structure and ground state.", "The crystal's relaxation moved far from the starting structure.", "The crystal's relaxation began in space group Fm-3m with 10 atoms in the primitive cell, and didn't keep that symmetry.", "The magnetic order is undecided, since the lowest states are too close to rank with confidence.", "The electrons with a U may settle in several states, and this is the lowest that a search found in this cell."]}, "run_times": {"this_property": ["r²SCAN+U single point with electric field gradients (10 atoms, 200 k-points, spin-polarised): 24 s on 4 vCPUs (AMD EPYC).", "r²SCAN+U single point (10 atoms, 200 k-points, spin-polarised): 29 s on 4 vCPUs (AMD EPYC).", "Together these used 3.5 vCPU-minutes."]}}